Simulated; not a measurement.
{"formula": "KSn2(PO4)3", "space_group": "R-3", "property": "Mössbauer parameters", "of": {"nucleus": "119Sn"}, "method": {"name": "r²SCAN", "program": "dft", "known_error": "In our tests its isomer shifts missed 27 measured ones by 0.12 mm/s on average, and its splittings were typically a quarter off, and too large for tin(II)."}, "notes": ["The parameters are for atoms at rest. Velocities are for the γ ray of 23.87 keV. The splitting has the sign of eQVzz, for the excited level's tabulated quadrupole moment Q of −132 mb (Stone, IAEA, INDC(NDS)-0833, 2021). A site's number counts its element's sites in the structure's order.", "The isomer shift is against CaSnO₃ or SnO₂, from the density at the nucleus by a straight line that is fitted to the measured shifts of 27 sites. How well it ranks similar crystals hasn't been tested.", "Spin–orbit coupling is left out, which can move the gradients at and beside Sn. In our tests it moved some heavy elements' by next to nothing, and Bi's in Bi₂Se₃ by over half.", "The remaining notes are on the crystal's structure and ground state.", "The gap in r²SCAN is typically 20 to 30% too narrow, by our tests."], "values": {"sites": {"Sn1": {"isomer_shift_mm_per_s": -0.32, "quadrupole_splitting_mm_per_s": 0.22, "Vzz_1e21_V_per_m2": -2.61, "asymmetry": 0, "Vzz_axis": "along c"}, "Sn2": {"isomer_shift_mm_per_s": -0.26, "quadrupole_splitting_mm_per_s": 0.14, "Vzz_1e21_V_per_m2": -1.67, "asymmetry": 0, "Vzz_axis": "along c"}}, "mean_isomer_shift_mm_per_s": -0.29}, "structure": {"cell": {"a": 8.362, "c": 23.667}, "sites": [["K", "3a", 0, 0, 0], ["K", "3b", 0, 0, 0.5], ["Sn", "6c", 0, 0, 0.1478], ["Sn", "6c", 0, 0, 0.3462], ["P", "18f", 0.0002, 0.29, 0.2505], ["O", "18f", 0.0261, 0.2134, 0.1947], ["O", "18f", 0.032, 0.8298, 0.0926], ["O", "18f", 0.0762, 0.8582, 0.3995], ["O", "18f", 0.085, 0.8556, 0.7025]], "relaxed_in": "r²SCAN", "starting_structure": "a measured one from the Crystallography Open Database"}, "ground_state": {"method": "r²SCAN", "program": "dft", "energy_above_hull_meV_per_atom": 0, "magnetic_order": "none"}, "notes_on_the_results": {"notes": ["By Löwdin's projections, Sn1's valence shell holds 0.73 s and 1.38 p electrons, of which the p orbital along the axis of Vzz holds 0.47 electrons, and the two across it 0.45 each on average; Sn2's valence shell holds 0.75 s and 1.38 p electrons, of which the p orbital along the axis of Vzz holds 0.47 electrons, and the two across it 0.45 each on average. These counts move charge from anions to cations, so they compare only between sites with like neighbours, and to about 0.03 electron. In our tests an imbalance of under 0.2 electron followed the gradient poorly. In a few test crystals an s electron was worth about +3.6 mm/s of shift, and a p electron −0.4."]}, "run_times": {"this_property": ["r²SCAN single point with electric field gradients (36 atoms, 98 k-points): 11 s on 16 vCPUs (AMD EPYC).", "r²SCAN single point (36 atoms, 98 k-points): 15 s on 16 vCPUs (AMD EPYC).", "Together these used 6.9 vCPU-minutes."]}}